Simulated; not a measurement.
{"material": "amorphous SiO₂/largely crystalline HfO₂ with an oxide layer of 50% Pm and 50% Sm, at 10.9×10¹⁴ cations/cm²", "family": "thinner and thicker dipole layers between amorphous silica and largely crystalline hafnia", "design": {"dopant": "Pm", "codopant": "Sm", "share": 50, "cations": 12}, "added_cations_1e14_per_cm2": {"Pm": 5.44, "Sm": 5.44}, "method": "Learned potentials made this structure. NEP89 quenched the two films, and PET-MAD relaxed them, and then, with every mass set to 25 u, melted the middle of the stack at 5000 K, held it at 3200 K for 4.5 ps, cooled it to 1400 K in 9 ps and then to 100 K, and relaxed it. r²SCAN in our DFT code at 500 eV (PAW, Γ point, dipole correction) then relaxed it for up to 12 steps, towards 0.12 eV/Å. Atoms tagged 0 stayed where the potentials put them, and those tagged 2 moved as one body. The undoped stacks' and crystalline oxides' values were calculated beforehand in our DFT code, with the same PAW files. A threshold shift is the vacuum step of a blank, which is the same stack with a layer of HfO₂, less this stack's. The learned potential is poor for open 4f shells, so it melted La in place of Pm, and only the DFT relaxation tells the two apart. There Pm is trivalent, with its 4f electrons held in the core, so their levels are left out of the gap. The learned potential is poor for open 4f shells, so it melted Y in place of Sm, and only the DFT relaxation tells the two apart. There Sm is trivalent, with its 4f electrons held in the core, so their levels are left out of the gap. The blank's layer has as many cations as this one. What HSE06 adds to the blank is taken from a blank with eight. No cell was tested for whether bonds still join the silica to the hafnia.", "check_against_measurements": "At this dose the method failed its check. With La, Al and Y, mean shifts from the blank were 0.37 V off, where predicting no shift gives 0.29, though the three came out in the measured order. From the stack with no layer, which wasn't the check's zero, they were 0.20 V off. The measured values were interpolated or scaled from other doses, and the other elements and quantities are unchecked at this one. No measured shift was compared for Pm. No measured shift was compared for Sm.", "limits": "There is no silicon channel, gate metal or fixed charge, and the layer was put at the interface by hand. The potentials have no explicit long-range electrostatics. PET-MAD's energies favour large dipoles more than r²SCAN's do, so it probably exaggerates differences between layers. The slab's free faces can set its gap. The melt's height is fixed by an assumed volume for each oxide, which the added thickness mostly repeats.", "note": "This is one small glass. Its step scatters from glass to glass by 0.6 to 1.2 V, depending on the layer, so only the mean of many is a prediction. A state's shares are as our DFT code divides it among the atoms, and another division would give other shares.", "caution": "Some of these results are doubtful; see the notes after them.", "zero_of_the_shifts": "The blank only adds HfO₂ to HfO₂, which should shift nothing, yet its vacuum step lies 0.41 ± 0.05 V from that of the stack with no layer, for an unknown cause. So the zero of these shifts is unsure by about that much, and those from the blank were mostly more negative than the measured ones.", "threshold_shift_of_all_cells_V": {"mean": -0.766, "standard_error": 0.071, "cells": 128, "mean_from_the_stack_with_no_layer": -0.356}, "r2SCAN": {"vacuum_step_hafnia_less_silica_eV": -0.071, "slab_gap_eV": 3.827, "highest_filled_state_shares": {"Si": 0.0, "O": 0.95, "Hf": 0.01, "Sm": 0.02, "Pm": 0.02}, "lowest_empty_state_shares": {"Si": 0.18, "O": 0.65, "Hf": 0.05, "Sm": 0.05, "Pm": 0.07}, "threshold_shift_V": -2.005, "largest_force_left_eV_per_angstrom": 0.34, "dopants": {"Pm": {"effective_coordination_number": 4.83, "oxygen_bond_angstrom": 2.332, "share_of_its_oxygens_on_Si": 0.33, "share_of_its_oxygens_on_Hf": 0.43}, "Sm": {"effective_coordination_number": 5.28, "oxygen_bond_angstrom": 2.308, "share_of_its_oxygens_on_Si": 0.25, "share_of_its_oxygens_on_Hf": 0.5}}, "Si_O_Si_bridges": 41, "oxygens_on_one_Si": 14, "O_O_bonds": 0}, "structure_from_the_learned_potentials": {"cell_angstrom": [10.5, 10.5, 31.0], "elements": "Si Si Si O O Si O Si O O O O O Si O Si O Si O O O Si O O Si O O O O O Si Si Si O Si Si O Si O O O O Si O Si O O O O O Si Si O O O Si Si O O O Si O O Si O O O O O O O O Hf O O O Hf O O O O O O O O O O O Hf Hf O O O O Hf O Hf Hf Hf Hf Hf O O O O Hf O Hf O Hf Hf O O O O Hf O O Hf O Hf Hf Hf O O Hf Hf O Hf Hf O O O O Hf O O O O O O O O O Sm O O O O Sm Pm Sm O O O Sm Sm O O O O Pm O O Pm O O Pm Sm O O O Pm Pm", "tags": "100000100111101010100010000011111100110000011010001111111110111101101000122212212212222111111221112121211212122211211122211221112212212111221221111111111111111111111111111111", "positions_angstrom": [[8.464, 7.267, 11.167], [4.351, 6.326, 8.922], [2.448, 8.462, 8.073], [2.838, 4.144, 6.233], [7.627, 9.33, 5.375], [5.653, 1.527, 7.822], [5.014, 0.974, 9.19], [7.677, 0.293, 6.07], [6.146, 0.677, 6.503], [1.112, 9.33, 16.84], [7.839, 6.257, 10.06], [3.929, 6.334, 10.462], [8.842, 6.518, 12.544], [7.079, 5.138, 6.175], [6.324, 9.623, 13.666], [1.261, 4.443, 6.483], [2.59, 3.687, 10.168], [0.442, 7.311, 6.424], [7.387, 8.424, 11.447], [1.574, 8.473, 6.69], [0.241, 3.421, 5.682], [9.214, 2.897, 5.998], [6.046, 6.109, 16.405], [8.537, 1.519, 5.339], [8.112, 7.9, 6.005], [5.745, 7.101, 8.764], [7.882, 7.853, 7.626], [10.353, 6.924, 7.874], [0.094, 3.756, 10.71], [2.712, 6.153, 12.864], [0.358, 7.28, 9.41], [8.43, 1.694, 11.372], [0.196, 3.256, 12.303], [1.105, 6.01, 10.057], [7.291, 6.694, 8.615], [4.309, 4.074, 6.912], [7.777, 0.402, 12.047], [7.589, 9.46, 12.699], [3.362, 9.729, 8.421], [4.557, 2.524, 7.224], [8.149, 4.062, 5.614], [8.451, 0.153, 7.487], [8.473, 1.536, 8.356], [0.522, 7.222, 14.028], [3.755, 0.074, 9.768], [7.405, 5.312, 7.767], [1.425, 8.47, 9.31], [3.285, 7.091, 7.987], [7.002, 2.208, 8.426], [9.685, 7.836, 5.571], [4.168, 6.244, 12.105], [9.417, 7.392, 13.862], [9.745, 7.868, 10.401], [4.189, 2.334, 11.831], [9.663, 2.02, 12.343], [10.044, 9.654, 17.187], [2.132, 7.456, 13.74], [8.943, 1.291, 9.863], [5.733, 9.418, 16.597], [4.376, 4.826, 8.346], [2.72, 2.363, 11.179], [8.773, 9.653, 16.177], [2.537, 1.073, 10.198], [1.18, 4.434, 9.723], [0.984, 4.418, 8.102], [4.319, 9.831, 11.05], [5.208, 4.983, 12.146], [9.368, 2.627, 7.596], [2.39, 8.767, 12.851], [7.318, 6.586, 5.441], [1.026, 5.926, 5.845], [5.529, 4.662, 5.986], [1.012, 9.979, 21.554], [3.818, 6.372, 23.839], [6.306, 1.125, 25.598], [3.818, 9.871, 23.84], [6.444, 2.699, 21.524], [6.348, 6.372, 23.641], [1.101, 6.368, 23.662], [5.426, 4.609, 21.869], [6.305, 4.623, 25.595], [3.506, 1.118, 25.658], [5.136, 1.113, 21.948], [8.745, 8.119, 25.661], [1.06, 4.618, 25.618], [6.305, 8.128, 25.591], [9.075, 2.865, 23.846], [7.808, 3.244, 20.156], [6.452, 9.866, 21.391], [3.962, 8.053, 19.914], [10.026, 0.633, 17.907], [2.686, 6.336, 20.08], [4.921, 9.875, 19.969], [6.347, 9.878, 23.637], [2.357, 6.369, 25.241], [5.175, 2.776, 19.935], [1.239, 6.15, 21.545], [9.298, 4.584, 19.814], [10.193, 1.116, 24.141], [8.649, 1.044, 19.517], [7.598, 9.87, 25.226], [2.192, 8.827, 20.38], [1.102, 9.87, 23.66], [4.188, 4.57, 18.157], [2.4, 0.997, 21.334], [2.357, 2.867, 25.241], [7.598, 9.703, 19.637], [10.19, 4.616, 24.144], [4.987, 8.092, 21.919], [7.598, 6.369, 25.228], [2.357, 9.869, 25.242], [9.074, 9.867, 23.844], [0.14, 8.034, 22.024], [3.192, 0.683, 18.197], [6.35, 2.868, 23.638], [1.225, 2.8, 21.462], [7.535, 8.205, 21.822], [7.644, 1.04, 21.415], [7.598, 2.866, 25.227], [3.505, 8.119, 25.658], [4.936, 4.621, 24.122], [3.919, 4.616, 20.104], [6.408, 6.514, 21.538], [1.102, 2.863, 23.659], [3.821, 2.87, 23.842], [4.285, 9.406, 12.99], [3.892, 1.176, 20.001], [0.081, 6.296, 19.874], [4.935, 8.123, 24.12], [4.938, 1.121, 24.121], [3.006, 7.667, 15.111], [1.061, 8.12, 25.618], [8.744, 4.616, 25.659], [1.714, 2.853, 15.813], [10.191, 8.119, 24.143], [9.043, 4.621, 17.904], [0.016, 1.244, 22.131], [10.39, 4.59, 21.895], [1.062, 1.12, 25.618], [8.748, 1.115, 25.66], [7.963, 6.037, 20.388], [9.075, 6.368, 23.849], [3.504, 4.62, 25.656], [3.506, 7.873, 17.952], [5.526, 3.5, 10.656], [1.702, 2.55, 12.42], [2.468, 4.504, 21.757], [10.084, 10.099, 20.25], [8.928, 8.908, 13.477], [3.565, 2.54, 14.709], [6.496, 3.652, 17.578], [3.498, 9.606, 16.487], [4.377, 4.537, 14.84], [8.672, 6.715, 15.119], [1.447, 5.739, 16.881], [1.269, 7.346, 18.196], [9.117, 8.114, 20.323], [10.415, 2.764, 19.832], [2.606, 2.953, 19.797], [5.236, 2.179, 16.115], [7.473, 1.543, 17.994], [10.167, 4.627, 15.712], [4.938, 7.476, 12.795], [3.828, 0.194, 14.493], [1.396, 2.128, 17.863], [9.667, 8.292, 18.114], [7.357, 2.887, 11.334], [7.296, 7.891, 17.05], [3.735, 5.862, 16.424], [10.455, 4.284, 13.462], [5.254, 6.42, 19.898], [7.755, 3.711, 15.498], [6.598, 5.183, 14.309], [6.889, 0.72, 15.737]]}, "structure_after_r2SCAN": {"cell_angstrom": [10.5, 10.5, 31.0], "elements": "Si Si Si O O Si O Si O O O O O Si O Si O Si O O O Si O O Si O O O O O Si Si Si O Si Si O Si O O O O Si O Si O O O O O Si Si O O O Si Si O O O Si O O Si O O O O O O O O Hf O O O Hf O O O O O O O O O O O Hf Hf O O O O Hf O Hf Hf Hf Hf Hf O O O O Hf O Hf O Hf Hf O O O O Hf O O Hf O Hf Hf Hf O O Hf Hf O Hf Hf O O O O Hf O O O O O O O O O Sm O O O O Sm Pm Sm O O O Sm Sm O O O O Pm O O Pm O O Pm Sm O O O Pm Pm", "tags": "100000100111101010100010000011111100110000011010001111111110111101101000122212212212222111111221112121211212122211211122211221112212212111221221111111111111111111111111111111", "positions_angstrom": [[8.44, 7.089, 11.132], [4.351, 6.326, 8.922], [2.448, 8.462, 8.073], [2.838, 4.144, 6.233], [7.627, 9.33, 5.375], [5.653, 1.527, 7.822], [5.033, 0.956, 9.179], [7.677, 0.293, 6.07], [6.146, 0.677, 6.503], [0.842, 9.136, 16.661], [7.839, 6.108, 9.999], [4.003, 6.236, 10.482], [8.869, 6.189, 12.384], [7.079, 5.138, 6.175], [6.32, 9.616, 13.525], [1.261, 4.443, 6.483], [2.57, 3.673, 10.122], [0.442, 7.311, 6.424], [7.281, 8.155, 11.444], [1.574, 8.473, 6.69], [0.241, 3.421, 5.682], [9.214, 2.897, 5.998], [6.111, 5.619, 16.295], [8.537, 1.519, 5.339], [8.112, 7.9, 6.005], [5.745, 7.101, 8.764], [7.882, 7.853, 7.626], [10.353, 6.924, 7.874], [0.093, 3.704, 10.718], [2.793, 5.871, 12.847], [0.342, 7.268, 9.419], [8.525, 1.47, 11.398], [0.215, 3.144, 12.29], [1.074, 5.99, 10.069], [7.291, 6.694, 8.615], [4.309, 4.074, 6.912], [8.071, 0.039, 11.901], [7.594, 9.224, 12.646], [3.362, 9.729, 8.421], [4.557, 2.524, 7.224], [8.149, 4.062, 5.614], [8.451, 0.153, 7.487], [8.473, 1.536, 8.356], [0.511, 6.983, 13.841], [3.769, 0.06, 9.757], [7.405, 5.312, 7.767], [1.418, 8.45, 9.308], [3.285, 7.091, 7.987], [7.002, 2.208, 8.426], [9.685, 7.836, 5.571], [4.258, 6.073, 12.122], [9.403, 6.996, 13.731], [9.673, 7.809, 10.372], [4.237, 2.314, 11.704], [9.79, 1.833, 12.303], [9.767, 9.384, 16.943], [2.113, 7.233, 13.584], [8.977, 1.282, 9.835], [5.655, 8.96, 16.351], [4.376, 4.826, 8.346], [2.758, 2.363, 11.118], [8.546, 9.408, 15.881], [2.549, 1.055, 10.163], [1.159, 4.416, 9.728], [0.984, 4.418, 8.102], [4.357, 9.75, 10.974], [5.346, 4.86, 12.172], [9.368, 2.627, 7.596], [2.412, 8.442, 12.566], [7.318, 6.586, 5.441], [1.026, 5.926, 5.845], [5.529, 4.662, 5.986], [0.738, 9.583, 21.375], [3.554, 5.964, 23.66], [6.041, 0.718, 25.419], [3.554, 9.463, 23.662], [6.187, 2.313, 21.34], [6.083, 5.964, 23.463], [0.836, 5.96, 23.484], [5.14, 4.197, 21.701], [6.04, 4.215, 25.417], [3.242, 0.71, 25.48], [4.869, 0.74, 21.782], [8.481, 7.712, 25.483], [0.796, 4.21, 25.44], [6.041, 7.72, 25.413], [8.81, 2.457, 23.668], [7.57, 2.81, 19.957], [6.188, 9.473, 21.231], [3.743, 7.675, 19.804], [9.665, 0.319, 17.722], [2.444, 5.967, 19.929], [4.664, 9.508, 19.825], [6.083, 9.471, 23.459], [2.093, 5.961, 25.063], [4.916, 2.386, 19.746], [0.964, 5.743, 21.355], [9.068, 4.149, 19.581], [9.928, 0.709, 23.963], [8.346, 0.678, 19.368], [7.334, 9.462, 25.047], [1.948, 8.447, 20.213], [0.838, 9.462, 23.482], [3.965, 4.208, 18.0], [2.126, 0.611, 21.231], [2.092, 2.459, 25.063], [7.323, 9.347, 19.489], [9.925, 4.208, 23.965], [4.719, 7.691, 21.76], [7.334, 5.962, 25.05], [2.092, 9.461, 25.064], [8.81, 9.46, 23.666], [-0.113, 7.629, 21.834], [2.799, 0.25, 18.202], [6.085, 2.46, 23.46], [0.951, 2.401, 21.309], [7.245, 7.791, 21.642], [7.367, 0.647, 21.272], [7.333, 2.458, 25.049], [3.241, 7.711, 25.479], [4.672, 4.213, 23.944], [3.65, 4.231, 19.951], [6.153, 6.088, 21.365], [0.838, 2.455, 23.481], [3.556, 2.462, 23.664], [4.257, 9.199, 12.872], [3.611, 0.799, 19.909], [-0.154, 5.867, 19.647], [4.671, 7.715, 23.941], [4.673, 0.713, 23.943], [2.923, 7.534, 14.962], [0.797, 7.712, 25.44], [8.48, 4.208, 25.481], [1.374, 2.553, 15.887], [9.926, 7.711, 23.965], [8.988, 4.161, 17.651], [-0.278, 0.842, 21.947], [10.126, 4.178, 21.698], [0.797, 0.713, 25.44], [8.483, 0.708, 25.482], [7.71, 5.543, 20.254], [8.811, 5.961, 23.671], [3.24, 4.213, 25.478], [3.365, 7.59, 17.821], [5.706, 3.428, 10.55], [1.755, 2.506, 12.384], [2.201, 4.111, 21.586], [9.874, 9.726, 20.008], [8.844, 8.505, 13.42], [3.279, 2.228, 14.684], [6.002, 3.114, 17.406], [3.484, 9.479, 16.392], [4.402, 4.111, 14.816], [8.668, 6.272, 14.978], [1.39, 5.569, 16.597], [1.081, 7.15, 18.032], [8.834, 7.693, 20.097], [10.165, 2.333, 19.655], [2.328, 2.559, 19.636], [4.725, 1.49, 16.27], [7.133, 1.139, 17.868], [10.295, 4.297, 15.729], [4.982, 7.297, 12.861], [3.655, -0.03, 14.254], [1.065, 1.592, 17.852], [9.346, 7.984, 17.8], [7.39, 2.598, 11.525], [7.275, 7.515, 16.655], [3.733, 5.697, 16.292], [10.412, 4.114, 13.475], [4.995, 6.019, 19.749], [7.157, 2.836, 15.343], [6.564, 4.623, 14.297], [6.716, 0.419, 15.675]]}, "notes_on_the_results": {"known_limit": "Where our DFT code holds a lanthanide's 4f shell in the core, it uses pslibrary's PAW files with an added f projector. That projector was set by agreement with VASP, so a repeat in VASP isn't wholly independent. "}, "run_times": ["melt and quench of 2 cells with the learned potential PET-MAD, 64 runs (174 atoms): 3,325 to 5,804 s each on 4 vCPUs (AMD EPYC, Intel Xeon).", "r²SCAN relaxation in our DFT code, 128 runs (174 atoms): 193 to 1,130 s each on 16 vCPUs (AMD EPYC, Intel Xeon).", "HSE06 single point in our DFT code, 4 runs (174 atoms): 570 to 1,102 s each on 16 vCPUs (AMD EPYC, Intel Xeon)."]}